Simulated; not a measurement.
{"material": "amorphous SiO₂/largely crystalline HfO₂ with an oxide layer of Al, at 10.9×10¹⁴ cations/cm²", "family": "thinner and thicker dipole layers between amorphous silica and largely crystalline hafnia", "design": {"dopant": "Al", "codopant": null, "share": 50, "cations": 12}, "added_cations_1e14_per_cm2": {"Al": 10.88}, "method": "Learned potentials made this structure. NEP89 quenched the two films, and PET-MAD relaxed them, and then, with every mass set to 25 u, melted the middle of the stack at 5000 K, held it at 3200 K for 4.5 ps, cooled it to 1400 K in 9 ps and then to 100 K, and relaxed it. r²SCAN at 500 eV (PAW, Γ point, dipole correction) then relaxed it for up to 12 steps, towards 0.12 eV/Å. Atoms tagged 0 stayed where the potentials put them, and those tagged 2 moved as one body. The undoped stacks' and crystalline oxides' values were calculated beforehand in the DFT code, with the same PAW files. A threshold shift is the vacuum step of a blank, which is the same stack with a layer of HfO₂, less this stack's. The blank's layer has as many cations as this one. What HSE06 adds to the blank is taken from a blank with eight. No cell was tested for whether bonds still join the silica to the hafnia.", "check_against_measurements": "At this dose the method failed its check. With La, Al and Y, mean shifts from the blank were 0.37 V off, where predicting no shift gives 0.29, though the three came out in the measured order. From the stack with no layer, which wasn't the check's zero, they were 0.20 V off. The measured values were interpolated or scaled from other doses, and the other elements and quantities are unchecked at this one. Measured with Al alone, in other stacks: +40 mV for each 10¹⁴/cm² (Suarez-Segovia et al., IEEE Electron Device Letters), and +0.12 V for 0.56 nm of its oxide (Zheng et al., IEEE Transactions on Electron Devices, 2022).", "limits": "There is no silicon channel, gate metal or fixed charge, and the layer was put at the interface by hand. The potentials have no explicit long-range electrostatics. PET-MAD's energies favour large dipoles more than r²SCAN's do, so it probably exaggerates differences between layers. The slab's free faces can set its gap. The melt's height is fixed by an assumed volume for each oxide, which the added thickness mostly repeats.", "note": "This is one small glass. Its step scatters from glass to glass by 0.6 to 1.2 V, depending on the layer, so only the mean of many is a prediction. A state's shares are as the DFT code divides it among the atoms, and another division would give other shares.", "zero_of_the_shifts": "The blank only adds HfO₂ to HfO₂, which should shift nothing, yet its vacuum step lies 0.41 ± 0.05 V from that of the stack with no layer, for an unknown cause. So the zero of these shifts is unsure by about that much, and those from the blank were mostly more negative than the measured ones.", "threshold_shift_of_all_cells_V": {"mean": 0.295, "standard_error": 0.088, "cells": 125, "mean_from_the_stack_with_no_layer": 0.718}, "r2SCAN": {"vacuum_step_hafnia_less_silica_eV": -3.302, "slab_gap_eV": 3.118, "highest_filled_state_shares": {"O": 0.95, "Si": 0.03, "Hf": 0.0, "Al": 0.01}, "lowest_empty_state_shares": {"O": 0.4, "Si": 0.0, "Hf": 0.6, "Al": 0.0}, "threshold_shift_V": 1.357, "largest_force_left_eV_per_angstrom": 0.113, "dopants": {"Al": {"effective_coordination_number": 3.93, "oxygen_bond_angstrom": 1.78, "share_of_its_oxygens_on_Si": 0.35, "share_of_its_oxygens_on_Hf": 0.48}}, "Si_O_Si_bridges": 42, "oxygens_on_one_Si": 12, "O_O_bonds": 0}, "structure_from_the_learned_potentials": {"cell_angstrom": [10.5, 10.5, 29.0], "elements": "O O O O O Si Si O O O O O O O Si O O Si O O O Si Si Si Si O O Si O O O Si O Si O O O O O O O Si O O O Si O Si O O Si Si O O Si O Si O O Si Si O O O Si O Si O O Si O Si Hf Hf Hf Hf Hf O O O O Hf O O Hf O Hf Hf Hf O O O O Hf O Hf O O O O O O O O O O O O O O O Hf Hf O Hf O Hf O O O Hf O Hf O O O O Hf O Hf O Hf Hf Hf O O O O O O O O O Hf Al Al Al O O Al O O O O O O Al Al Al O O O Al O Al O O O O O O Al Al Al", "tags": "111011110011111000011110100010110000011011011000010000010010110001100001212121212122212122111222111222212211211212212212111122111111212212212211111111111111111111111111111111", "positions_angstrom": [[8.195, 9.938, 11.416], [2.44, 8.655, 10.663], [2.201, 4.49, 9.843], [6.349, 4.383, 5.588], [6.972, 8.952, 9.134], [3.117, 7.56, 11.663], [1.833, 4.77, 11.413], [7.272, 7.446, 11.218], [3.03, 7.819, 5.94], [0.044, 4.913, 8.318], [10.357, 0.229, 9.835], [8.112, 4.258, 11.58], [8.617, 9.483, 14.568], [6.068, 2.892, 12.576], [2.943, 1.324, 10.561], [4.617, 9.996, 6.109], [5.6, 1.878, 5.594], [1.66, 4.864, 8.375], [2.139, 3.711, 7.342], [2.05, 6.347, 11.603], [6.265, 6.451, 9.063], [6.594, 3.741, 11.309], [2.493, 9.259, 9.17], [7.954, 4.515, 5.852], [5.982, 6.598, 10.663], [3.749, 8.804, 8.289], [10.024, 2.492, 7.274], [2.183, 3.877, 5.722], [5.753, 5.118, 11.252], [4.959, 3.397, 7.668], [1.691, 1.945, 13.952], [9.483, 3.467, 11.26], [3.728, 3.622, 5.292], [8.817, 10.15, 5.988], [9.662, 0.844, 5.257], [1.021, 2.878, 5.126], [1.15, 9.013, 8.287], [6.496, 2.93, 9.878], [4.588, 7.332, 11.015], [2.187, 6.271, 7.78], [0.255, 4.404, 11.651], [6.551, 5.929, 15.22], [5.723, 0.973, 8.067], [9.408, 8.371, 9.659], [2.654, 0.35, 9.341], [6.803, 7.678, 8.139], [1.872, 5.429, 5.313], [10.202, 9.527, 8.771], [5.679, 7.827, 6.97], [1.53, 1.979, 11.164], [5.149, 3.364, 6.04], [10.038, 2.383, 5.646], [9.385, 9.998, 7.49], [8.171, 4.303, 7.468], [5.798, 0.552, 6.485], [4.12, 2.241, 9.983], [9.48, 3.697, 8.216], [8.848, 3.365, 5.106], [9.43, 2.062, 12.035], [4.233, 8.568, 6.775], [7.984, 8.695, 10.427], [9.36, 3.105, 9.682], [7.244, 10.468, 6.105], [8.555, 5.945, 5.336], [9.135, 7.288, 6.055], [2.827, 4.048, 12.47], [5.336, 2.363, 8.884], [8.223, 7.359, 7.414], [0.26, 7.228, 6.233], [1.817, 6.752, 6.268], [8.934, 8.699, 5.254], [1.637, 1.084, 12.557], [0.993, 1.41, 23.458], [5.418, 4.793, 19.779], [3.588, 3.16, 22.373], [0.058, 8.442, 19.731], [8.836, 6.66, 22.35], [7.139, 4.627, 18.697], [2.471, 4.909, 22.077], [6.403, 6.81, 19.733], [7.716, 4.911, 22.065], [2.746, 3.328, 18.307], [4.958, 3.164, 23.846], [7.4, 10.155, 23.883], [6.252, 1.409, 23.469], [9.584, 3.588, 15.943], [3.588, 6.662, 22.37], [0.22, 5.218, 16.303], [8.834, 10.16, 22.349], [2.145, 3.158, 23.894], [6.933, 9.514, 16.787], [9.188, 6.621, 20.245], [9.081, 10.302, 20.164], [6.253, 4.91, 23.466], [10.203, 3.16, 23.825], [0.997, 4.908, 23.46], [4.621, 2.394, 17.819], [10.454, 0.506, 18.071], [3.845, 6.898, 20.158], [4.998, 1.416, 21.887], [4.998, 8.41, 21.886], [7.402, 6.66, 23.881], [2.143, 6.661, 23.886], [4.013, 10.102, 20.309], [7.717, 8.41, 22.062], [10.245, 1.414, 21.868], [6.308, 2.761, 19.99], [9.165, 3.202, 20.143], [10.246, 8.414, 21.87], [4.964, 5.936, 14.84], [1.185, 9.965, 20.302], [6.254, 8.408, 23.465], [7.926, 6.531, 18.406], [7.401, 3.161, 23.883], [0.997, 8.411, 23.457], [1.239, 6.729, 19.669], [3.586, 10.163, 22.369], [4.957, 10.163, 23.841], [8.053, 1.867, 17.742], [2.142, 10.161, 23.89], [1.837, 0.244, 17.295], [6.864, 6.465, 16.768], [4.812, 1.381, 19.712], [6.345, 10.308, 19.262], [10.204, 6.661, 23.824], [4.957, 6.662, 23.846], [9.576, 5.338, 18.036], [5.249, 8.52, 19.859], [4.454, 8.295, 18.005], [2.897, 6.827, 18.321], [7.4, 7.016, 14.408], [0.07, 5.011, 19.765], [8.834, 3.161, 22.35], [0.469, 1.223, 19.923], [2.47, 1.413, 22.075], [10.245, 4.909, 21.872], [3.832, 3.229, 20.193], [2.472, 8.414, 22.076], [4.996, 4.915, 21.887], [8.984, 8.405, 18.316], [10.201, 10.166, 23.823], [7.716, 1.41, 22.071], [1.51, 8.602, 17.867], [8.175, 10.298, 18.297], [0.538, 2.566, 15.312], [7.23, 8.629, 15.049], [5.141, 9.295, 16.691], [2.856, 7.37, 16.03], [6.996, 4.372, 15.017], [9.581, 0.469, 11.356], [6.561, 1.899, 15.467], [0.026, 7.038, 15.761], [3.131, 0.57, 12.068], [4.274, 2.891, 14.882], [9.687, 1.366, 15.179], [2.524, 1.258, 18.923], [5.986, 3.173, 14.248], [4.87, 1.771, 16.194], [2.77, 3.459, 14.064], [5.339, 8.634, 15.09], [1.172, 3.277, 19.628], [1.004, 9.81, 15.52], [8.298, 2.306, 15.971], [0.362, 0.045, 12.794], [1.28, 8.158, 16.086], [3.268, 7.933, 13.223], [1.438, 4.179, 15.015], [1.66, 5.093, 17.729], [4.057, 5.058, 18.325], [1.715, 2.196, 16.677], [4.044, 0.2, 16.538], [7.784, 3.042, 19.079], [4.066, 7.422, 14.666], [10.082, 10.288, 14.463]]}, "structure_after_r2SCAN": {"cell_angstrom": [10.5, 10.5, 29.0], "elements": "O O O O O Si Si O O O O O O O Si O O Si O O O Si Si Si Si O O Si O O O Si O Si O O O O O O O Si O O O Si O Si O O Si Si O O Si O Si O O Si Si O O O Si O Si O O Si O Si Hf Hf Hf Hf Hf O O O O Hf O O Hf O Hf Hf Hf O O O O Hf O Hf O O O O O O O O O O O O O O O Hf Hf O Hf O Hf O O O Hf O Hf O O O O Hf O Hf O Hf Hf Hf O O O O O O O O O Hf Al Al Al O O Al O O O O O O Al Al Al O O O Al O Al O O O O O O Al Al Al", "tags": "111011110011111000011110100010110000011011011000010000010010110001100001212121212122212122111222111222212211211212212212111122111111212212212211111111111111111111111111111111", "positions_angstrom": [[8.201, 9.979, 11.397], [2.443, 8.718, 10.639], [2.234, 4.518, 9.825], [6.349, 4.383, 5.588], [6.966, 8.962, 9.126], [3.106, 7.6, 11.607], [1.874, 4.814, 11.373], [7.245, 7.497, 11.217], [3.03, 7.819, 5.94], [0.044, 4.913, 8.318], [10.375, 0.246, 9.811], [8.184, 4.309, 11.536], [8.827, 9.476, 14.524], [6.178, 2.866, 12.438], [3.004, 1.356, 10.469], [4.617, 9.996, 6.109], [5.6, 1.878, 5.594], [1.66, 4.864, 8.375], [2.139, 3.711, 7.342], [2.02, 6.4, 11.588], [6.281, 6.448, 9.064], [6.678, 3.778, 11.211], [2.496, 9.299, 9.134], [7.954, 4.515, 5.852], [5.987, 6.618, 10.65], [3.749, 8.804, 8.289], [10.024, 2.492, 7.274], [2.183, 3.877, 5.722], [5.814, 5.139, 11.258], [4.959, 3.397, 7.668], [1.793, 2.01, 13.804], [9.542, 3.484, 11.248], [3.728, 3.622, 5.292], [8.817, 10.15, 5.988], [9.662, 0.844, 5.257], [1.021, 2.878, 5.126], [1.15, 9.013, 8.287], [6.585, 2.983, 9.785], [4.57, 7.314, 10.984], [2.187, 6.271, 7.78], [0.323, 4.39, 11.682], [6.758, 5.976, 14.953], [5.723, 0.973, 8.067], [9.409, 8.384, 9.676], [2.689, 0.394, 9.251], [6.803, 7.678, 8.139], [1.872, 5.429, 5.313], [10.202, 9.527, 8.771], [5.679, 7.827, 6.97], [1.589, 2.019, 11.058], [5.149, 3.364, 6.04], [10.038, 2.383, 5.646], [9.385, 9.998, 7.49], [8.171, 4.303, 7.468], [5.798, 0.552, 6.485], [4.206, 2.271, 9.978], [9.48, 3.697, 8.216], [8.848, 3.365, 5.106], [9.466, 2.086, 12.038], [4.233, 8.568, 6.775], [7.979, 8.726, 10.416], [9.412, 3.092, 9.685], [7.244, 10.468, 6.105], [8.555, 5.945, 5.336], [9.135, 7.288, 6.055], [2.963, 4.11, 12.336], [5.39, 2.379, 8.854], [8.223, 7.359, 7.414], [0.26, 7.228, 6.233], [1.817, 6.752, 6.268], [8.934, 8.699, 5.254], [1.704, 1.115, 12.43], [1.229, 1.586, 23.162], [5.605, 4.993, 19.481], [3.824, 3.336, 22.077], [0.285, 8.61, 19.428], [9.072, 6.836, 22.054], [7.33, 4.82, 18.416], [2.707, 5.084, 21.782], [6.641, 7.018, 19.432], [7.952, 5.086, 21.769], [2.932, 3.459, 18.034], [5.194, 3.34, 23.551], [7.636, 10.33, 23.587], [6.488, 1.584, 23.173], [9.75, 3.728, 15.683], [3.824, 6.837, 22.074], [0.412, 5.348, 16.028], [9.07, 10.335, 22.053], [2.381, 3.333, 23.598], [7.086, 9.585, 16.594], [9.414, 6.788, 19.951], [9.277, 10.457, 19.882], [6.489, 5.085, 23.171], [10.439, 3.335, 23.529], [1.233, 5.083, 23.164], [4.808, 2.503, 17.561], [10.646, 0.624, 17.814], [4.11, 7.001, 19.888], [5.234, 1.592, 21.592], [5.234, 8.586, 21.59], [7.638, 6.836, 23.585], [2.379, 6.836, 23.591], [4.231, 10.269, 20.023], [7.953, 8.585, 21.766], [10.481, 1.589, 21.572], [6.508, 2.961, 19.718], [9.364, 3.389, 19.86], [10.482, 8.59, 21.574], [5.157, 5.95, 14.626], [1.401, 10.127, 20.018], [6.49, 8.583, 23.169], [8.15, 6.716, 18.117], [7.637, 3.337, 23.587], [1.233, 8.587, 23.162], [1.467, 6.891, 19.433], [3.822, 10.339, 22.074], [5.193, 10.339, 23.546], [8.238, 2.041, 17.498], [2.378, 10.336, 23.595], [2.054, 0.347, 17.059], [7.109, 6.626, 16.459], [5.052, 1.549, 19.434], [6.565, 10.484, 19.008], [10.44, 6.837, 23.528], [5.193, 6.837, 23.55], [9.763, 5.49, 17.75], [5.477, 8.701, 19.568], [4.63, 8.434, 17.762], [3.093, 6.949, 18.064], [7.566, 7.042, 14.081], [0.295, 5.174, 19.455], [9.07, 3.336, 22.054], [0.685, 1.389, 19.63], [2.706, 1.588, 21.779], [10.481, 5.084, 21.576], [4.043, 3.403, 19.908], [2.708, 8.589, 21.781], [5.232, 5.09, 21.591], [9.211, 8.568, 18.021], [10.437, 10.341, 23.528], [7.952, 1.585, 21.776], [1.697, 8.716, 17.609], [8.393, 10.454, 17.999], [0.667, 2.659, 15.131], [7.415, 8.605, 14.864], [5.317, 9.386, 16.429], [3.065, 7.419, 15.868], [7.188, 4.398, 14.85], [9.593, 0.504, 11.312], [6.712, 1.96, 15.266], [0.257, 7.156, 15.46], [3.191, 0.592, 11.972], [4.417, 2.95, 14.709], [9.816, 1.448, 15.054], [2.715, 1.408, 18.674], [6.116, 3.237, 14.077], [5.043, 1.828, 15.967], [2.922, 3.478, 13.895], [5.526, 8.653, 14.87], [1.382, 3.427, 19.38], [1.221, 9.931, 15.308], [8.432, 2.478, 15.722], [0.436, 0.085, 12.678], [1.505, 8.264, 15.812], [3.288, 7.98, 13.167], [1.643, 4.261, 14.846], [1.806, 5.22, 17.526], [4.254, 5.196, 18.01], [1.877, 2.3, 16.469], [4.207, 0.278, 16.301], [7.976, 3.238, 18.805], [4.252, 7.435, 14.48], [10.226, 10.368, 14.347]]}, "run_times": ["melt and quench of 2 cells with the learned potential PET-MAD, 64 runs (174 atoms): 3,056 to 6,190 s each on 4 vCPUs (AMD EPYC).", "r²SCAN relaxation, 128 runs (174 atoms): 103 to 1,002 s each on 16 vCPUs (AMD EPYC, Intel Xeon).", "HSE06 single point, 4 runs (174 atoms): 357 to 930 s each on 16 vCPUs (AMD EPYC, Intel Xeon)."]}